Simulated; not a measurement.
{"material": "P6₃/mmc Nd(0001) on P-6m2 WN(0001)", "family": "joints between two conductors", "design": {"substrate": "WN", "film": "Nd", "fit": 1}, "method": "One abrupt interface between two stoichiometric slabs in vacuum, at 0 K, with the film strained to the substrate. Indices are on the axes of each space group's standard setting. Each crystal was relaxed beforehand in r²SCAN+rVV10 in VASP. The learned potential PET-MAD ranked its faces and endings, and with D3 chose the arrangement, and but for magnetic metals and some other magnets set the film's thinning and inner displacements and each slab's far face, which DFT holds as they are. r²SCAN+rVV10 in our DFT code (PAW, 480 eV, dipole correction) relaxed up to 6 Å on each side of the interface, and the same atoms of each slab alone, for up to three pairs of endings. The values are those of the pair with the highest work of separation less the cost of its two cuts, which is the potential's less what the bare slabs gain in DFT.", "check_against_measurements": {"summary": "The works were compared with published values for 30 pairs. The 6 pairs of solid elements, whose values rest on estimated surface energies, were 0.27 J/m² off (root mean square), but the 24 of a metal on a carbide, nitride or boride, mostly measured as liquid drops and then raised by 28% (the median by which the solid metals' calculated surface energies exceed their liquids' measured surface tensions), were 1.3 J/m² too high on average, and their differences hardly beat predicting none (1.15 against 1.26 J/m²). The work functions of 41 faces, nearly all of elements, were 0.31 eV off, and 0.11 eV too low on average. Works between other compounds, and the distance, are unchecked. About a fifth of the library was added after this comparison: most of its magnets, ordered alloys and semimetals, every crystal of over 24 atoms, and those with Pr, Nd or a noble gas.", "properties": {"work of separation": {"bar": "missed, with an error in a change of 1.18 J/m², against a bar of 0.45 and 1.44 for predicting no change", "least_change_taken_as_resolved": "1.45 J/m²"}, "contact potential": {"bar": "missed, with an error in a change of 0.41 eV, against a bar of 0.30 and 0.82 for predicting no change", "least_change_taken_as_resolved": "0.45 eV"}}}, "warnings": ["The 4f electrons of Nd are held in the core, as for a trivalent atom, by pslibrary's PAW files with an added f projector that was set by agreement with VASP.", "Nothing tests how far the two crystals would react in time, or whether this interface could be grown. Other faces, endings or oxygen contents can give very different values."], "caution": "Some of these results are doubtful; see the notes after them.", "substrate": {"formula": "WN", "space_group": "P-6m2", "lattice_lengths_A": [2.845, 2.845, 2.888], "face": "(0001)", "cells_in_the_ending": 1, "outer_planes_before_relaxing": "N, W at 1.4 Å, N at 2.9 Å", "on_the_relaxed_bare_face": "each element's outermost atom lies at a depth of 0.0 Å for N and 1.1 Å for W", "bare_work_function_eV": 7.13}, "film": {"formula": "Nd", "space_group": "P6_3/mmc", "lattice_lengths_A": [3.691, 3.691, 11.843], "face": "(0001)", "cells_in_the_ending": 1, "outer_planes_before_relaxing": "Nd, Nd at 3.0 Å", "note": "The lattice lengths are the unstrained crystal's, and the bare levels the strained film's.", "bare_work_function_eV": 3.33}, "fit": "4 cells of Nd(0001) on 7 of WN(0001), with [2-1-10] along [5-4-10], in 49.1 Å² and 72 atoms; the film is strained by +2.0% and +2.0% in the plane and −2.5% along its normal", "values": {"work_of_separation_J_per_m2": 4.82, "shortest_distance_across_A": 2.27, "contact_potential_eV": -3.8}, "standard_errors": {}, "definitions": {"work_of_separation_J_per_m2": "The energy to part the interface into two relaxed slabs, with the film still strained.", "shortest_distance_across_A": "The shortest distance between an atom of the substrate and one of the film.", "contact_potential_eV": "The film's work function less the substrate's, on the bare faces that join."}, "search": ["the learned potential PET-MAD, with D3's dispersion, relaxed 32 placings of 2 pairs of endings, and has a work of separation of 4.58 J/m² for this one", "WN ends, before relaxing and in one cell of its face, in N, W at 1.4 Å, N at 2.9 Å", "Nd ends, before relaxing and in one cell of its face, in Nd, Nd at 3.0 Å", "the potential has no spin, and was given La in place of Nd"], "other_endings": ["in the same DFT with WN ending in W, N at 1.4 Å, W at 2.9 Å, which ranks 1.11 J/m² behind: contact potential −1.94 eV and work of separation 3.69 J/m², with a bare work function of 5.28 eV for WN and Nd–W nearest across (its joined cell's furthest atom, of Nd, moved 3.66 Å; less sure, for a rearranged joined cell and a rearranged bare slab)"], "bonding": "shortest distance across 2.27 Å (Nd–N, the film's atom first); contacts within 1.17 times their covalent radii and 0.7 Å of both atoms' shortest: Nd–N 22.4 per nm² at 2.27–2.82 Å", "structure": {"cell_A": [[-1.422, 7.391, 0.0], [-5.69, -4.927, 0.0], [0.0, 0.0, 33.6]], "symbols": "W N W N W N W N W N W N W N W N W N W N W N W N W N W N W N W N W N W N W N W N W N W N W N W N W N W N W N W N Nd Nd Nd Nd Nd Nd Nd Nd Nd Nd Nd Nd Nd Nd Nd Nd", "substrate_atoms": 56, "positions_from_the_learned_potential_A": [[-4.26, -2.46, 6.65], [-4.26, -0.82, 8.08], [-4.26, -2.46, 9.45], [-4.26, -0.82, 10.9], [-4.27, -2.46, 12.32], [-4.28, -0.82, 13.76], [-4.27, -2.47, 15.17], [-4.26, -0.89, 16.42], [-5.68, 0.01, 6.65], [-5.68, 1.65, 8.08], [-5.68, 0.0, 9.45], [-5.69, 1.64, 10.9], [-5.69, 0.01, 12.34], [-5.69, 1.64, 13.8], [-5.7, -0.0, 15.23], [-5.69, 1.65, 16.55], [-2.84, 0.01, 6.65], [-2.84, 1.65, 8.08], [-2.84, 0.0, 9.45], [-2.84, 1.64, 10.9], [-2.84, 0.01, 12.33], [-2.85, 1.65, 13.78], [-2.85, 0.0, 15.18], [-2.83, 1.64, 16.48], [-4.26, 2.47, 6.65], [-4.26, 4.11, 8.08], [-4.26, 2.47, 9.45], [-4.26, 4.11, 10.9], [-4.27, 2.46, 12.34], [-4.27, 4.1, 13.75], [-4.27, 2.45, 15.23], [-4.23, 4.13, 16.38], [-5.68, -4.92, 6.65], [-5.68, -3.28, 8.08], [-7.1, 2.47, 9.45], [-5.69, -3.28, 10.9], [-7.1, 2.46, 12.34], [-5.7, -3.29, 13.78], [-5.68, -4.92, 15.22], [-5.68, -3.28, 16.49], [-1.42, 2.47, 6.65], [-1.41, 4.11, 8.08], [-1.41, 2.47, 9.45], [-1.42, 4.11, 10.9], [-1.42, 2.47, 12.34], [-1.41, 4.1, 13.78], [-1.42, 2.46, 15.22], [-1.44, 4.12, 16.48], [-2.84, 4.93, 6.65], [-1.41, -0.82, 8.08], [-2.84, 4.93, 9.45], [-1.42, -0.82, 10.9], [-2.84, 4.93, 12.32], [-1.41, -0.82, 13.75], [-2.83, 4.93, 15.17], [-1.47, -0.8, 16.39], [-3.2, 3.21, 26.95], [-3.89, 1.16, 24.19], [-5.34, -3.11, 21.13], [-1.39, 2.51, 18.5], [-2.49, -0.48, 26.95], [-3.18, -2.53, 24.19], [-6.08, 0.64, 21.13], [-1.91, 6.01, 18.34], [-6.04, 0.75, 26.95], [-1.05, 3.63, 24.19], [-2.46, -0.63, 21.43], [-4.12, 0.44, 18.31], [-5.33, -2.95, 26.95], [-0.34, -0.07, 24.19], [-3.16, 3.1, 21.22], [-5.27, 3.95, 18.38]], "relaxed_positions_A": [[-4.26, -2.46, 6.65], [-4.26, -0.82, 8.08], [-4.26, -2.46, 9.45], [-4.26, -0.82, 10.9], [-4.27, -2.46, 12.33], [-4.27, -0.81, 13.76], [-4.27, -2.46, 15.18], [-4.26, -0.87, 16.41], [-5.68, 0.01, 6.65], [-5.68, 1.65, 8.08], [-5.68, 0.0, 9.45], [-5.69, 1.64, 10.9], [-5.69, 0.01, 12.34], [-5.69, 1.65, 13.79], [-5.7, 0.01, 15.22], [-5.7, 1.65, 16.53], [-2.84, 0.01, 6.65], [-2.84, 1.65, 8.08], [-2.84, 0.0, 9.45], [-2.84, 1.64, 10.9], [-2.84, 0.01, 12.33], [-2.85, 1.66, 13.78], [-2.85, 0.01, 15.18], [-2.84, 1.64, 16.47], [-4.26, 2.47, 6.65], [-4.26, 4.11, 8.08], [-4.26, 2.47, 9.45], [-4.26, 4.11, 10.9], [-4.27, 2.46, 12.34], [-4.27, 4.1, 13.76], [-4.27, 2.47, 15.22], [-4.23, 4.12, 16.39], [-5.68, -4.92, 6.65], [-5.68, -3.28, 8.08], [-7.1, 2.47, 9.45], [-5.69, -3.28, 10.9], [-7.1, 2.47, 12.34], [-5.7, -3.28, 13.79], [-5.69, -4.91, 15.22], [-5.68, -3.27, 16.49], [-1.42, 2.47, 6.65], [-1.41, 4.11, 8.08], [-1.41, 2.47, 9.45], [-1.42, 4.11, 10.9], [-1.42, 2.47, 12.33], [-1.42, 4.11, 13.79], [-1.42, 2.48, 15.2], [-1.44, 4.15, 16.47], [-2.84, 4.93, 6.65], [-1.41, -0.82, 8.08], [-2.84, 4.93, 9.45], [-1.42, -0.82, 10.9], [-2.83, 4.93, 12.33], [-1.42, -0.81, 13.76], [-2.84, 4.94, 15.18], [-1.46, -0.8, 16.38], [-3.28, 3.29, 27.06], [-3.98, 1.24, 24.3], [-5.49, -3.01, 21.39], [-1.45, 2.59, 18.35], [-2.57, -0.4, 27.06], [-3.27, -2.45, 24.3], [-6.02, 0.67, 21.35], [-1.97, 6.12, 18.41], [-6.13, 0.83, 27.06], [-1.13, 3.71, 24.3], [-2.49, -0.57, 21.35], [-4.19, 0.52, 18.26], [-5.42, -2.87, 27.06], [-0.42, 0.01, 24.3], [-3.32, 3.22, 21.32], [-5.28, 4.06, 18.42]], "largest_force_eV_per_A": 0.084}, "notes_on_the_results": {"warnings": ["The joined cell has rearranged, moving an atom of Nd in Nd by 3.2 Å, and another search could end elsewhere.", "Alone, the slab of Nd has rearranged, moving an atom of Nd by 2.2 Å, much as in the joined cell. Its bare levels are that slab's, and the work is measured against it."]}, "run_times": ["structure search with the learned potential PET-MAD and D3 (72 atoms): 154 s on 16 vCPUs (AMD EPYC).", "r²SCAN+rVV10 relaxation of a slab in our DFT code, 5 runs (56 to 72 atoms): 46 to 942 s each on 16 vCPUs (AMD EPYC, Intel Xeon).", "r²SCAN+rVV10 single point of a slab in our DFT code, 4 runs (56 to 72 atoms): 42 to 212 s each on 16 vCPUs (AMD EPYC, Intel Xeon).", "r²SCAN+rVV10 relaxation of a slab in our DFT code (16 atoms): 187 s on 16 vCPUs (Intel Xeon).", "r²SCAN+rVV10 single point of a slab in our DFT code (16 atoms): 44 s on 16 vCPUs (AMD EPYC)."]}